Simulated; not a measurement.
{"formula": "RbFeF4", "space_group": "P4/mmm", "property": "band gap", "method": {"name": "HSE06, without phonons or spin–orbit coupling", "program": "dft", "known_error": "In our tests on 44 magnetic insulators of 3d metals, HSE06 missed the measured gap, mostly an edge of absorption, by 0.7 eV on average, and was usually too wide."}, "notes": ["Whether the gap is direct is judged in the zone of the magnetic cell, which is twice as large as the crystal's primitive cell and folds its bands.", "Excitations within a partly filled d shell can absorb light far below this gap.", "The remaining notes are on the crystal's structure and ground state.", "A real form can lie above another if it is made at high pressure or temperature. DFT can also misrank two forms, as r²SCAN puts rutile above anatase, and hcp Co above bcc.", "r²SCAN+U can choose the wrong magnetic order, or give one to a crystal that really has none."], "values": {"band_gap_eV": 4.92, "gap_type": "indirect, but nearly direct", "least_direct_gap_eV": 4.93, "sizes_of_the_largest_moments_within_atomic_spheres_μB": {"Fe": 4.07, "F": 0.11}}, "structure": {"cell": {"a": 3.888, "c": 6.427}, "sites": [["Rb", "1a", 0, 0, 0], ["Fe", "1d", 0.5, 0.5, 0.5], ["F", "2e", 0, 0.5, 0.5], ["F", "2h", 0.5, 0.5, 0.2058]], "relaxed_in": "r²SCAN+U (U = 2.5 eV on Fe)", "starting_structure": "a calculated one from the Materials Project"}, "ground_state": {"method": "r²SCAN+U", "program": "dft", "energy_above_hull_meV_per_atom": 18, "band_gap_eV": 3.6, "magnetic_order": "antiferromagnetic"}, "notes_on_the_results": {"notes": ["The remaining notes are on the crystal's structure and ground state.", "The crystal lies 18 meV per atom above another structure of this formula, a measured one (COD 1000439) in space group Pbcm."]}, "run_times": {"this_property": ["HSE06 single point with band energies (12 atoms, 32 k-points, bands at 2 k-points, spin-polarised): 15 s on 16 vCPUs (AMD EPYC)."]}}